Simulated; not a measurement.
{"formula": "Mg6Bi3Sb", "space_group": "Cmc2_1", "property": "Mössbauer parameters", "of": {"nucleus": "121Sb"}, "method": {"name": "r²SCAN+rVV10", "program": "dft", "known_error": "In our tests its isomer shifts missed 16 measured ones by 0.5 mm/s on average, and its quadrupole couplings missed 83 measured ones of various elements, three of them Sb's, by 10% in the median."}, "notes": ["The parameters are for atoms at rest. Velocities are for the γ ray of 37.13 keV. The coupling is eQVzz, for the ground level's tabulated quadrupole moment Q of −543 mb (Stone, IAEA, INDC(NDS)-0833, 2021).", "The isomer shift is against InSb, from the density at the nucleus by a straight line that is fitted to the measured shifts of 16 sites. In our tests that line put InSb itself at +0.47 mm/s, and not at zero. How well it ranks similar crystals hasn't been tested.", "Spin–orbit coupling is left out, which can move the gradients at and beside Bi and Sb. In our tests it moved some heavy elements' by next to nothing, and Bi's in Bi₂Se₃ by over half.", "The remaining notes are on the crystal's structure and ground state.", "The ground state's two gaps alone don't show whether spin–orbit coupling has inverted the bands.", "Without spin–orbit coupling, the gap in r²SCAN+rVV10 of a compound of Pb, Bi or Po can be far wider than the real one, as it is in PbTe and Bi₂Te₃.", "With spin–orbit coupling a gap in r²SCAN+rVV10 is usually too narrow, unless the bands are inverted, so it needn't be nearer the real one than the gap without."], "structure": {"cell": {"a": 11.742, "b": 13.992, "c": 7.144}, "sites": [["Mg", "4a", 0, 0.0237, 0], ["Mg", "4a", 0, 0.2081, 0.3248], ["Mg", "8b", 0.155, 0.4853, 0.4095], ["Mg", "8b", 0.1601, 0.2548, 0.8982], ["Bi", "4a", 0, 0.3911, 0.137], ["Bi", "8b", 0.2072, 0.1126, 0.1841], ["Sb", "4a", 0, 0.1534, 0.6925]], "relaxed_in": "r²SCAN+rVV10", "starting_structure": "a calculated one from the Alexandria database"}, "values": {"sites": {"Sb": {"isomer_shift_mm_per_s": 1.39, "quadrupole_coupling_mm_per_s": 3.33, "Vzz_1e21_V_per_m2": -7.6, "asymmetry": 0.21, "Vzz_axis": "along a"}}}, "ground_state": {"method": "r²SCAN+rVV10", "program": "dft", "energy_above_hull_meV_per_atom": 51, "magnetic_order": "none"}, "notes_on_the_results": {"notes": ["By Löwdin's projections, Sb's valence shell holds 1.80 s and 4.93 p electrons, of which the p orbital along the axis of Vzz holds 1.70 electrons, and the two across it 1.62 each on average. These counts move charge from anions to cations, so they compare only between sites with like neighbours, and to about 0.03 electron. In our tests an imbalance of under 0.2 electron followed the gradient poorly. In a few test crystals an s electron was worth about −19 mm/s of shift, and a p electron +1."]}, "run_times": {"this_property": ["r²SCAN+rVV10 single point with electric field gradients (20 atoms, 64 k-points): 22 s on 16 vCPUs (AMD EPYC).", "r²SCAN+rVV10 single point (20 atoms, 64 k-points): 43 s on 16 vCPUs (AMD EPYC).", "Together these used 17 vCPU-minutes."]}}